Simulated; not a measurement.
{"formula": "Ba3MgGe2O8", "space_group": "P-3", "property": "refractive index and optical absorption", "method": {"name": "r²SCAN by independent particles, moved to HSE06's gap, without excitons, local fields, phonons or spin–orbit coupling", "program": "dft", "known_error": "In our tests on 54 crystals with direct gaps over 1.2 eV, it missed the refractive index measured below the gap by 3% on average, while Abbe numbers were about a quarter too high, and absorption near the edge was often only half the measured."}, "notes": ["The remaining notes are on the crystal's structure and ground state.", "The gap in r²SCAN is typically 20 to 30% too narrow, by our tests."], "structure": {"cell": {"a": 9.929, "c": 7.373}, "sites": [["Ba", "1a", 0, 0, 0], ["Ba", "2d", "1/3", "2/3", 0.0035], ["Ba", "6g", 0.0022, 0.3342, 0.6679], ["Mg", "1b", 0, 0, 0.5], ["Mg", "2d", "1/3", "2/3", 0.5148], ["Ge", "6g", 0.008, 0.3374, 0.2316], ["O", "6g", 0.0015, 0.8323, 0.677], ["O", "6g", 0.056, 0.3592, 0.0046], ["O", "6g", 0.162, 0.4964, 0.3491], ["O", "6g", 0.1633, 0.665, 0.699]], "relaxed_in": "r²SCAN", "starting_structure": "a guess, made by putting other elements into another crystal's structure, and relaxing or resizing it with learned potentials"}, "values": {"refractive_index_at_long_wavelengths": 1.82, "electronic_permittivity": 3.32, "refractive_index_at_589_nm": 1.85, "refractive_index_at_589_nm_by_polarisation": {"across c": 1.84, "along c": 1.87}, "birefringence_at_long_wavelengths": 0.032, "birefringence_at_589_nm": 0.034, "abbe_number": 49, "onset_of_direct_absorption_at_1_per_μm_eV": 5.95, "onset_above_band_gap_eV": 0.22, "onset_of_direct_absorption_at_10_per_μm_eV": 6.67, "direct_absorption_at_589_nm_per_μm": 0, "efficiency_of_an_ideal_solar_cell_0.5_μm_thick_by_direct_absorption_percent": 0.0}, "ground_state": {"method": "r²SCAN", "program": "dft", "energy_above_hull_meV_per_atom": 6, "magnetic_order": "none"}, "notes_on_the_results": {"notes": ["Every transition is moved up by 1.01 eV, which makes the least direct gap 5.79 eV, as in HSE06. The band gap in HSE06 is 5.74 eV, and without phonons nothing is absorbed between the two.", "The transition across r²SCAN's least direct gap, at Γ, is forbidden or nearly so: its Kane energy 2|p|²/m is under 0.01 eV. The first transition at that point whose mean Kane energy is 1 eV or more lies 0.15 eV higher.", "Some polarisation reaches 1 per μm at 5.94 eV, and at 6.16 eV all of them do, a spread of 0.22 eV. By axis, it is first reached at 5.94 eV across c and 6.16 eV along c.", "Up to 13 eV, the mean ε₂, smoothed by 0.1 eV, has peaks of 4.7 at 8.4 eV and 3.7 at 10.6 eV.", "The onsets share the error of HSE06's gap. In our tests on crystals other than halides to which it gave 4 to 6 eV, HSE06 missed 14 measured band gaps by 0.4 eV on average, nearly always too narrow, and 28 edges of absorption by as much, either way."]}, "run_times": {"this_property": ["HSE06 single point with band energies (42 atoms, 9 k-points, bands at 4 k-points): 38 s on 16 vCPUs (AMD EPYC).", "r²SCAN single point with independent-particle optics (42 atoms, 36 k-points, 350 bands, k·p interpolation between the k-points): 43 s on 16 vCPUs (AMD EPYC).", "r²SCAN single point with independent-particle optics (42 atoms, 36 k-points, 1 k-point for the optics, 127 empty bands): 21 s on 16 vCPUs (AMD EPYC).", "Together these used 27 vCPU-minutes."]}}